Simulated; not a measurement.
{"material": "amorphous Nb₀.₈Sr₀.₂O₁.₆N₀.₄ on GaN", "family": "amorphous insulators on GaN and silicon carbide", "design": {"channel": "GaN", "host": "Nb", "guest": "Sr", "share": 0.2, "nitrogen": 0.2}, "what": "band alignment of amorphous Nb₀.₈Sr₀.₂O₁.₆N₀.₄ on GaN(0001)", "method": "The line-up is the mean of 10 stacks in r²SCAN, and the insulator's edges are the median of 6 vibrating cells in dielectric-dependent PBE0. All were quenched with the learned potential PET-MAD. The channel's edges are HSE06's, with spin–orbit coupling. The code is our DFT code, but for the channel's lattice and spin–orbit shift and the permittivity, which are VASP's. The interfaces are abrupt, with no interlayer. A stack has a gap if r²SCAN gives it over 0.3 eV at its one k-point. The others are averaged in, and the barriers are unsound if they are the majority. The optical permittivity is from r²SCAN in VASP.", "check_against_measurements": {"summary": "Barriers for holes were compared with 18 photoemission values from three groups, mostly of simple oxides on GaN. A change of insulator within one group's values was 0.63 eV off, against 1.03 eV for predicting no change, but among the metal oxides alone it was hardly better than predicting no change. Barriers for electrons failed the same check (1.6 eV off, no better than no change), and oxynitrides, the interface's own dipole and the other properties are unchecked.", "properties": {"barrier for holes": {"bar": "missed, with an error in a change of 0.63 eV, where 0.5 was allowed and predicting no change gives 1.03", "least_change_taken_as_resolved": "0.65 eV"}}, "failed": {"barrier for electrons": "an error in a change of 1.63 eV, against a bar of 0.50 and 1.60 for predicting no change"}}, "known_limit": "Against 12 measured cases on GaN and SiC, ten of this method's conduction edges were within about 0.8 eV, as often high as low. MgO's was about 3 eV too low, and that of an oxide of Al and Ti 1.5 eV too high. So a change in the barrier for electrons between insulators was no better than predicting none.", "caveats": ["By our own rule, a cell is partly crystallised if its cations' strongest Bragg peak is over half a perfect crystal's. Glassy ones have 0.15 to 0.4 of it, and some lie between.", "The hybrid's gaps of these glasses can miss those of real films by about 2 eV either way. Silica's is 9.9 eV against a measured 8.9 (Afanas'ev and Stesmans, 2000), and MgO's barriers on GaN are 2.3 eV for holes and 0.1 for electrons, against a measured 1.2 and 2.8 (Supardan and colleagues, 2019)."], "percent_of_stacks_with_a_gap": 100.0, "channel_gap_ev": 3.154, "values": {"electron_barrier_ev": 0.758, "hole_barrier_ev": 0.16, "insulator_gap_ev": 4.072}, "standard_errors_of_sampling": {"electron_barrier_ev": 0.142, "hole_barrier_ev": 0.15, "insulator_gap_ev": 0.097}, "partly_crystallised_but_counted_with_the_rest": {"stacks": "0 of 10", "cells_of_the_glass": "0 of 6"}, "definitions": "The barrier for holes is the channel's valence edge less the insulator's, and that for electrons is the insulator's conduction edge less the channel's. By our own rule, the glass's valence edge passes over one filled level for every 20 anions, which in oxides usually puts it 0.2 to 0.7 eV under the highest, and with nitrogen can put it further. Its conduction edge passes over up to as many empty levels that are spread over fewer than ten atoms.", "run_times": ["r²SCAN and HSE06 on the channel's crystal in our DFT code (4 atoms): 11 s on 16 vCPUs (Intel Xeon).", "melt, quench and vibrations of the glass with PET-MAD, 6 runs (105 atoms): 2,121 to 2,283 s each on 4 vCPUs (AMD EPYC).", "r²SCAN relaxation of the glass in our DFT code, 6 runs (105 atoms): 254 to 890 s each on 16 vCPUs (AMD EPYC).", "levels of the glass in our DFT code, once with HSE06 and twice with dielectric-dependent PBE0, 6 runs (105 atoms): 265 to 1,353 s each on 16 vCPUs (AMD EPYC, Intel Xeon).", "melt and quench of the insulator on the channel with PET-MAD, 10 runs (281 atoms): 829 to 3,522 s each on 16 vCPUs (AMD EPYC, Intel Xeon).", "r²SCAN relaxation of the stack in our DFT code, 10 runs (371 atoms): 486 to 1,485 s each on 16 vCPUs (AMD EPYC, Intel Xeon)."]}